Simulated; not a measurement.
{"formula": "Fr5InCl6", "space_group": "C2/m", "property": "electric field gradients and quadrupole couplings", "method": {"name": "r²SCAN+rVV10", "program": "dft", "known_error": "In our tests on 74 crystals, 83 quadrupole couplings of various elements lay typically 10% from the measured ones, and within 25% four times in five, though small ones can be far off."}, "notes": ["The gradients are for atoms at rest. Vzz is the tensor's principal value of largest size. A coupling is the size of eQVzz/h, for the isotope's tabulated quadrupole moment Q (Stone, IAEA, INDC(NDS)-0833, 2021). A site's number counts its element's sites in the structure's order.", "Spin–orbit coupling is left out, which can move the gradients at and beside In. In our tests it moved some heavy elements' by next to nothing, and Bi's in Bi₂Se₃ by over half.", "We haven't compared a gradient at Fr1, Fr2 and Fr3 with measurement, so the known error doesn't cover it.", "The remaining notes are on the crystal's structure and ground state.", "Nearly all the compounds of Fr from which the hull is built are copies of like elements' compounds, so a missing competing phase is likelier than usual.", "The gap of a halide in r²SCAN+rVV10 is typically 25 to 35% too narrow, by our tests."], "values": {"sites": {"Fr1": {"Vzz_1e21_V_per_m2": -14.3, "asymmetry": 0.3}, "Fr2": {"Vzz_1e21_V_per_m2": -7.36, "asymmetry": 0.68}, "Fr3": {"Vzz_1e21_V_per_m2": 8.1, "asymmetry": 0.19}, "In": {"Vzz_1e21_V_per_m2": 0.58, "asymmetry": 0.14, "isotope": "115In", "quadrupole_coupling_size_MHz": 10.7, "highest_NQR_line_MHz": 1.79}, "Cl1": {"Vzz_1e21_V_per_m2": 1.97, "asymmetry": 0.19, "Vzz_axis": "along its bonds to Fr and In", "isotope": "35Cl", "quadrupole_coupling_size_MHz": 3.9, "highest_NQR_line_MHz": 1.96}, "Cl2": {"Vzz_1e21_V_per_m2": 2.02, "asymmetry": 0.11, "Vzz_axis": "along its bonds to Fr and In", "isotope": "35Cl", "quadrupole_coupling_size_MHz": 3.98, "highest_NQR_line_MHz": 1.99}}}, "structure": {"cell": {"a": 8.507, "b": 14.703, "c": 8.493, "beta": 109.55}, "sites": [["Fr", "2a", 0, 0, 0], ["Fr", "4g", 0, 0.3278, 0], ["Fr", "4h", 0, 0.1647, 0.5], ["In", "2d", 0, 0.5, 0.5], ["Cl", "4i", 0.2695, 0, 0.7448], ["Cl", "8j", 0.2341, 0.3436, 0.736]], "relaxed_in": "r²SCAN+rVV10", "starting_structure": "a guess, made by putting other elements into another crystal's structure, with its cell estimated from like compounds, by learned potentials and a fit to DFT's volumes"}, "ground_state": {"method": "r²SCAN+rVV10", "program": "dft", "energy_above_hull_meV_per_atom": 80, "magnetic_order": "none"}, "notes_on_the_results": {"notes": ["By Löwdin's projections, Cl1's p orbital along the axis of Vzz holds 1.88 electrons, and the two across it 1.93 each on average; Cl2's p orbital along the axis of Vzz holds 1.88 electrons, and the two across it 1.93 each on average. These counts move charge from anions to cations, so they compare only between sites with like neighbours, and to about 0.03 electron. In our tests an imbalance of under 0.2 electron followed the gradient poorly."]}, "run_times": {"this_property": ["r²SCAN+rVV10 single point with electric field gradients (12 atoms, 100 k-points): 22 s on 16 vCPUs (Intel Xeon).", "r²SCAN+rVV10 single point (12 atoms, 100 k-points): 27 s on 16 vCPUs (Intel Xeon).", "Together these used 13 vCPU-minutes."]}}